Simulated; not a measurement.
{"formula": "Ti2TlC", "space_group": "P6_3/mmc", "property": "surface energy and work function", "of": {"face": "(1 0 -1 0)", "termination": "Tl (out of Ti2Tl), with 2 Ti (out of Ti2Tl) at 0.91 Å and 2 C at 1.82 Å beneath it as cut"}, "method": {"name": "r²SCAN on a slab", "program": "dft", "known_error": "In our r²SCAN tests, work functions were 0.2 eV too low on average and up to 0.7 (37 faces of 16 crystals), and five elements' mean surface energies within 21% of measurement; compounds' are untested."}, "notes": ["The surface stress is rough: in our test on one face of a metal, it went from 0.8 to 1.9 N/m with the mesh and the thickness.", "The cut isn't flat, but goes round some atoms.", "The cut breaks 26.9 Ti–Ti (2.85 to 3.16 Å), 9.0 Ti–C (2.13 Å), 9.0 Ti–Tl (3.04 Å) and 9.0 Tl–Tl (3.16 Å) bonds per nm², for the two new faces together.", "The slab is bare and stoichiometric. A learned potential (PET-OMat) chose its cut and starting positions, from which r²SCAN relaxed it, with its middle held. A reconstruction may have been missed, and no other thickness was tried.", "The values leave out spin–orbit coupling."], "structure": {"cell": {"a": 3.161, "c": 14.119}, "sites": [["Ti", "4f", "1/3", "2/3", 0.5777], ["Tl", "2c", "1/3", "2/3", 0.25], ["C", "2a", 0, 0, 0]], "relaxed_in": "r²SCAN", "starting_structure": "a calculated one from the Materials Project", "slab": {"atoms": 32, "thickness_A": 10.9, "surface_cell": {"a": 3.16, "b": 14.12, "gamma": 90.0}}}, "values": {"surface_energy_J_per_m2": 1.8, "work_function_eV": 3.99, "tensile_surface_stress_averaged_over_directions_N_per_m": 2.2, "outer_atoms_move_out_from_slab_middle_A": {"Tl": 0.13}}, "ground_state": {"method": "r²SCAN", "program": "dft", "energy_above_hull_meV_per_atom": 0, "magnetic_order": "none"}, "run_times": {"this_property": ["The learned potential PET-OMat, first guess at the structure, which DFT may not use (8 atoms): 7 s on 4 vCPUs (AMD EPYC).", "The learned potential PET-OMat, screening and relaxations of candidate slabs, 3 runs (at most 112 atoms): from 45 s (1 face) to 4.5 min (13 faces) on 16 vCPUs, summing to 6.2 min.", "r²SCAN relaxation in a fixed cell, 2 runs (cell with vacuum): 25 s (8 atoms, 144 k-points, 4 steps) and 67 s (16 atoms, 84 k-points, 6 steps) on 4 vCPUs.", "r²SCAN single point, 6 runs: from 19 s (8 atoms, 1,620 k-points) to 2.5 min (8 atoms, 1,800 k-points) on 4 vCPUs, summing to 6.8 min.", "r²SCAN relaxation in a fixed cell, 2 runs (32 atoms, 36 k-points, cell with vacuum): 45 s (5 steps) and 1.8 min (6 steps) on 16 vCPUs.", "r²SCAN single point, 2 runs (32 atoms, 72 k-points, cell with vacuum): 49 to 77 s each on 16 vCPUs (AMD EPYC).", "Together these used 3.4 vCPU-hours.", "These runs were for 4 cuts of its faces together."]}}